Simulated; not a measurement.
{"formula": "AcMn2O6", "space_group": "P-31m", "property": "band gap", "method": {"name": "HSE06, without phonons or spin–orbit coupling", "program": "The DFT code, with its own PAW data", "known_error": "In our tests on 44 magnetic insulators of 3d metals, HSE06 missed the measured gap, mostly an edge of absorption, by 0.7 eV on average, and was usually too wide."}, "notes": ["HSE06 can hold up moments and open a false gap in a compound that is really a metal, as many with one d electron or a mixed valence are.", "HSE06 with spin–orbit coupling isn't set up here for magnets.", "Spin–orbit coupling, which is left out, may change this gap.", "The remaining notes are on the crystal's structure and ground state.", "r²SCAN+U can choose the wrong magnetic order, or give one to a crystal that really has none."], "caution": "Some of these results are doubtful; see the notes after them.", "structure": {"cell": {"a": 4.972, "c": 5.343}, "sites": [["Mn", "2c", "1/3", "2/3", 0], ["Ac", "1b", 0, 0, 0.5], ["O", "6k", 0.3859, 0, 0.1994]], "relaxed_in": "r²SCAN+U (U = 1.7 eV on Mn)", "starting_structure": "a calculated one from the Open Quantum Materials Database"}, "values": {"band_gap_eV": 0.35, "gap_type": null, "least_direct_gap_eV": null, "band_gap_with_spin_orbit_eV": null, "sizes_of_the_largest_moments_within_atomic_spheres_μB": {"Mn": 2.63, "O": 0.41}}, "ground_state": {"method": "r²SCAN+U", "program": "dft", "energy_above_hull_meV_per_atom": 50, "band_gap_eV": 0.0, "band_gap_with_spin_orbit_eV": 0.0, "magnetic_order": "ferromagnetic"}, "notes_on_the_results": {"notes": ["By itself the majority spin has a gap of 0.35 eV, and the minority spin one of 4.42.", "The band edges were sought over the whole zone, but the least direct gap wasn't.", "HSE06's state is the lowest that the DFT code found in a search among other orbitals, spin states and valences, in the ground state's cell and magnetic order.", "It lies 10 meV per atom below the state that HSE06 reaches without a search, which has no gap.", "Atoms of O whose moments are alike in size in r²SCAN+U, at about 0.11 μB, have from 0.04 to 0.40 μB in it.", "Its electrons have less symmetry than the structure, which wasn't relaxed in that state.", "A distortion would probably widen the gap.", "The search can miss a lower state, and doesn't try orders of the charges or orbitals that need a larger cell.", "The gap is from a k-mesh of 180 points, and changes by under 1% on one of 448.", "HSE06's run for the gap ends with other moments than the ground state's: the moment on one O goes from 0.10 to 0.41 μB and some moments are opposed to the others.", "The remaining notes are on the crystal's structure and ground state.", "The Mn ions lie on a symmetry axis and, by a rough count from the net moment, may have their d level partly filled. Uniform strains that split it led to no clearly lower state, but no run started from a Jahn–Teller distortion that alternates from ion to ion. So r²SCAN+U could have missed a gap that needs such a distortion, or an order of the orbitals or charges.", "The crystal comes out as a metal with its U, which suits insulators: a U favours moments, and an order of charges or orbitals that would open a gap can be missed."]}, "run_times": {"this_property": ["HSE06 single point (9 atoms, 180 k-points, spin-polarised): 65 s on 16 vCPUs (Intel Xeon).", "HSE06 search for a lower state of the electrons (9 atoms, 180 k-points, spin-polarised): 9.4 min on 16 vCPUs (Intel Xeon).", "HSE06 single point with a search for the band edges (9 atoms, 180 k-points, spin-polarised): 76 s on 16 vCPUs (Intel Xeon).", "HSE06 single point with a search for the band edges, on a denser k-mesh (9 atoms, 448 k-points, spin-polarised): 5.4 min on 16 vCPUs (Intel Xeon).", "Together these used 4.6 vCPU-hours."]}}